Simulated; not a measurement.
{"formula": "Ag2MgSnS4", "space_group": "P-42m", "property": "Raman spectrum", "method": {"name": "harmonic modes at Γ, from force constants, Born charges and Raman tensors by perturbation theory in r²SCAN, with Placzek's formula for a powder's areas at 532 nm and 300 K, off resonance", "program": "The DFT code, with our own scripts for the modes, their symmetries and their areas", "known_error": "In our tests on 40 insulators, half of 110 measured Raman lines were met within 1.4%, and nine in ten within 7%; the line of largest area was the one that is measured strongest in 8 of 10 crystals (whose spectra we took from memory), and no efficiency was set against a measured one."}, "notes": ["Strongest means of largest area. Widths aren't calculated, and a narrow line may stand taller.", "Only a few kinds of bond are examined in naming a mode's motion, so it may also stretch others.", "Stability away from Γ wasn't calculated.", "The values leave out spin–orbit coupling.", "The remaining notes are on the crystal's structure and ground state.", "r²SCAN puts Cu's and Ag's filled d levels too high, so such a compound's gap is typically 0.6 to 1.1 eV too narrow, and can close."], "caution": "Some of these results are doubtful; see the notes after them.", "values": {"lines_allowed_by_symmetry": 13, "strongest_line_cm-1": 325, "strongest_line_percent_of_area": 48, "strongest_line_efficiency_1e-9_per_cm_per_sr": 7700, "total_efficiency_1e-9_per_cm_per_sr": 16000, "lines": [{"frequency_cm-1": 48, "symmetry": "E", "area_percent_of_strongest": null, "kinetic_energy_and_motion": "Ag 56%, Sn 31%"}, {"frequency_cm-1": 50, "symmetry": "E", "area_percent_of_strongest": null, "kinetic_energy_and_motion": "Ag 76%"}, {"frequency_cm-1": 95, "symmetry": "B2", "area_percent_of_strongest": 3, "kinetic_energy_and_motion": "Sn 48%, S 24%, Mg 19%"}, {"frequency_cm-1": 137, "symmetry": "B2", "area_percent_of_strongest": 6, "kinetic_energy_and_motion": "Ag 46%, S 32%, Mg 18%"}, {"frequency_cm-1": 178, "symmetry": "E", "area_percent_of_strongest": 28, "kinetic_energy_and_motion": "S 48%, Sn 21%, Mg 19%"}, {"frequency_cm-1": 197, "symmetry": "E", "area_percent_of_strongest": 24, "kinetic_energy_and_motion": "S 82%"}, {"frequency_cm-1": 254, "symmetry": "B1", "area_percent_of_strongest": 4, "kinetic_energy_and_motion": "S 100%"}, {"frequency_cm-1": 275, "symmetry": "A1", "area_percent_of_strongest": 30, "kinetic_energy_and_motion": "S 100%"}, {"frequency_cm-1": 314, "symmetry": "E", "area_percent_of_strongest": 8, "kinetic_energy_and_motion": "S 54%, Mg 32%"}, {"frequency_cm-1": 325, "symmetry": "B2", "area_percent_of_strongest": 1, "kinetic_energy_and_motion": "S 76%, Sn 24%; stretches Sn–S"}, {"frequency_cm-1": 325, "symmetry": "A1", "area_percent_of_strongest": 100, "kinetic_energy_and_motion": "S 100%; stretches Sn–S"}, {"frequency_cm-1": 328, "symmetry": "E", "area_percent_of_strongest": 3, "kinetic_energy_and_motion": "S 64%, Mg 27%; stretches Mg–S and Sn–S"}, {"frequency_cm-1": 343, "symmetry": "B2", "area_percent_of_strongest": "<1", "kinetic_energy_and_motion": "Mg 57%, S 42%; stretches Mg–S"}], "optical_modes_by_where_symmetry_allows_them": {"Raman": "2A1 + B1", "Raman and infrared": "4B2 + 6E", "neither Raman nor infrared": "2A2"}, "mean_electronic_permittivity": 5.96}, "structure": {"cell": {"a": 5.65, "c": 5.98}, "sites": [["Ag", "2e", 0.5, 0, 0], ["Mg", "1b", 0.5, 0.5, 0.5], ["Sn", "1c", 0, 0, 0.5], ["S", "4n", 0.2471, 0.2471, 0.2653]], "relaxed_in": "r²SCAN", "starting_structure": "a calculated one, made by putting other elements into a structure from the Materials Project or the Crystallography Open Database and relaxing it with the learned potential PET-OMat"}, "ground_state": {"method": "r²SCAN", "program": "dft", "energy_above_hull_meV_per_atom": 22, "magnetic_order": "none"}, "notes_on_the_results": {"notes": ["Its lines under 50 cm⁻¹ aren't counted among the strongest, in the shares or in the efficiencies. They lie close to the laser's own line, and their areas go nearly as the inverse square of an unsure frequency. As calculated, and in percent of the strongest line above 50 cm⁻¹, those areas are 12 at 48 and under 1 at 50 cm⁻¹.", "In the vibration at 325 cm⁻¹, with the largest move of an atom taken as 0.1 Å, the first-order changes of length include +0.10 Å for Sn–S (2.42 Å long), −0.05 Å for Mg–S (2.46 Å long) and −0.03 Å for Ag–S (2.55 Å long).", "With a least direct gap of only 0.94 eV in r²SCAN, the Raman strengths are rough, and in our test a gap of 1.2 eV gave ZnO the wrong strongest line. They grow fast as a gap narrows, so any error in the gap shows in them, and a laser of 2.33 eV that is near the real gap, or above it, gives other strengths, by resonance.", "Polar modes are given at their transverse frequencies, with only the Raman area that is scattered within about 15 cm⁻¹ of those. Their longitudinal and oblique waves scatter at other frequencies, up to 370 cm⁻¹, and are left out of the lines, the total and the shares.", "The remaining notes are on the crystal's structure and ground state.", "Another structure of this formula, one from Alexandria in space group I-4, lies 17 meV per atom below the crystal."]}, "run_times": {"this_property": ["r²SCAN DFPT Γ-point phonons, permittivity and Born charges with their ground state (8 atoms, 128 k-points, further k-points of its own for the field's response): 35 s on 16 vCPUs (AMD EPYC).", "r²SCAN DFPT Raman tensors and χ⁽²⁾ with their ground state (8 atoms, 4×4×4 k-mesh, 448-point k-mesh for the density and further k-points of its own for the field's response): 4.8 min on 16 vCPUs (AMD EPYC).", "Together these used 86 vCPU-minutes."]}}